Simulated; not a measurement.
{"formula": "C22H10F8", "space_group": "P2_1/c", "property": "Bader charges", "method": {"name": "r²SCAN+rVV10, with Bader's analysis of the density", "program": "our DFT code", "known_error": "In our tests on over 100 crystals, our DFT code's and VASP's mean charges of an element differed by 0.01 e in the median, and by about 0.3 e at most, in perchlorates, where our DFT code's match a calculation with all the electrons."}, "notes": ["Sites are numbered by element in the order of the structure's list, and are given only where an element's atoms differ by 0.05 e or more.", "A Bader charge is not an oxidation state: in a salt it's usually smaller, and in an alloy it also counts how the atoms share the space.", "Our own script averages the atoms' charges, and gives any maximum of the density on a bond between two like atoms of a non-metal or metalloid to those atoms.", "The remaining notes are on the crystal's structure and ground state.", "In a crystal of molecules, the gap in r²SCAN+rVV10 was typically 35 to 45% narrower than by G₀W₀ in our tests."], "structure": {"cell": {"a": 7.073, "b": 6.138, "c": 18.796, "beta": 104.4}, "sites": [["C", "4e", 0.0138, 0.1953, 0.1193], ["C", "4e", 0.0451, 0.6043, 0.5098], ["C", "4e", 0.0593, 0.7481, 0.453], ["C", "4e", 0.101, 0.5084, 0.6384], ["C", "4e", 0.116, 0.6543, 0.585], ["C", "4e", 0.3493, 0.1336, 0.8365], ["C", "4e", 0.3819, 0.5637, 0.3053], ["C", "4e", 0.3963, 0.1585, 0.9123], ["C", "4e", 0.4633, 0.7353, 0.3512], ["C", "4e", 0.4765, 0.513, 0.4595], ["C", "4e", 0.4901, 0.2104, 0.0731], ["H", "4e", 0.2848, 0.2311, 0.3017], ["H", "4e", 0.3424, 0.5849, 0.2463], ["H", "4e", 0.368, 0.1854, 0.4342], ["H", "4e", 0.4263, 0.1522, 0.5396], ["H", "4e", 0.4897, 0.6094, 0.8279], ["F", "4e", -0.0021, 0.6662, 0.8277], ["F", "4e", 0.1479, 0.5591, 0.9686], ["F", "4e", 0.1669, 0.5577, 0.7091], ["F", "4e", 0.2002, 0.6535, 0.1061]], "relaxed_in": "r²SCAN+rVV10", "starting_structure": "a measured one from the Crystallography Open Database"}, "values": {"mean_charges_e": {"C": 0.22, "H": 0.06, "F": -0.67}, "charges_of_unlike_sites_e": {"C1": 0.66, "C2": 0.08, "C3": 0.62, "C4": 0.65, "C5": 0.63, "C6": -0.04, "C7": -0.04, "C8": -0.04, "C9": -0.04, "C10": -0.02, "C11": -0.05}, "mean_basin_volumes_Å3": {"C": 9.5, "H": 6.4, "F": 14.7}}, "ground_state": {"method": "r²SCAN+rVV10", "program": "our DFT code", "energy_above_hull_meV_per_atom": 317, "magnetic_order": "none"}, "notes_on_the_results": {"notes": ["The remaining notes are on the crystal's structure and ground state.", "Its volume ends 7% smaller than in the measured structure from which it began. The calculation leaves out thermal and zero-point expansion."]}, "run_times": {"this_property": ["Our DFT code, r²SCAN+rVV10 single point with Bader charges (80 atoms, 48 k-points): 78 s on 16 vCPUs (Intel Xeon)."]}}